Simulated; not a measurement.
{"formula": "LiLa3SnS7", "space_group": "P6_3", "property": "electric field gradients and quadrupole couplings", "method": {"name": "r²SCAN", "program": "dft", "known_error": "In our tests on 74 crystals, 83 quadrupole couplings of various elements lay typically 10% from the measured ones, and within 25% four times in five, though small ones can be far off."}, "notes": ["The gradients are for atoms at rest. Vzz is the tensor's principal value of largest size. A coupling is the size of eQVzz/h, for the isotope's tabulated quadrupole moment Q (Stone, IAEA, INDC(NDS)-0833, 2021). A site's number counts its element's sites in the structure's order.", "Spin–orbit coupling is left out, which can move the gradients at and beside Sn. In our tests it moved some heavy elements' by next to nothing, and Bi's in Bi₂Se₃ by over half.", "The remaining notes are on the crystal's structure and ground state.", "The gap in r²SCAN is typically 20 to 30% too narrow, by our tests."], "caution": "Some of these results are doubtful; see the notes after them.", "values": {"sites": {"Li": {"Vzz_1e21_V_per_m2": 0.0}, "La": {"Vzz_1e21_V_per_m2": -9.19, "asymmetry": 0.94, "Vzz_axis": "at 41° to its shortest bond (to S)", "isotope": "139La", "quadrupole_coupling_size_MHz": 45.8, "highest_NQR_line_MHz": 8.88}, "Sn": {"Vzz_1e21_V_per_m2": -3.45, "asymmetry": 0.0}, "S1": {"Vzz_1e21_V_per_m2": 13.0, "asymmetry": 0.0, "isotope": "33S", "quadrupole_coupling_size_MHz": 21.8, "highest_NQR_line_MHz": 10.9}, "S2": {"Vzz_1e21_V_per_m2": 12.7, "asymmetry": 0.09, "isotope": "33S", "quadrupole_coupling_size_MHz": 21.3, "highest_NQR_line_MHz": 10.7}, "S3": {"Vzz_1e21_V_per_m2": 1.97, "asymmetry": 0.49, "isotope": "33S", "quadrupole_coupling_size_MHz": 3.31, "highest_NQR_line_MHz": 1.72}}}, "structure": {"cell": {"a": 10.346, "c": 6.087}, "sites": [["Li", "2a", 0, 0, 0], ["La", "6c", 0.1359, 0.3578, 0.2331], ["Sn", "2b", "1/3", "2/3", 0.6584], ["S", "2b", "1/3", "2/3", 0.0452], ["S", "6c", 0.0917, 0.575, 0.494], ["S", "6c", 0.0947, 0.2434, 0.7727]], "relaxed_in": "r²SCAN", "starting_structure": "a guess, made by putting other elements into another crystal's structure, and relaxing or resizing it with learned potentials"}, "ground_state": {"method": "r²SCAN", "program": "dft", "energy_above_hull_meV_per_atom": 0, "magnetic_order": "none"}, "notes_on_the_results": {"notes": ["At Li, Vzz is under 0.005 in size, and is counted as zero.", "Where the asymmetry is near 1, Vzz's sign and axis say little."]}, "run_times": {"this_property": ["r²SCAN single point with electric field gradients (24 atoms, 96 k-points): 10 s on 16 vCPUs (AMD EPYC)."]}}